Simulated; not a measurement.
{"material": "amorphous As₇S₇₃Te₂₀", "nominal_atomic_percent": {"As": 7.0, "S": 73.0, "Te": 20.0}, "how_its_cells_were_made": "A learned potential (a NEP) cooled 6 melts of about 100 atoms (starting temperature 1200 K) at 0.7 K/ps, under 0.3 GPa, and another, PET-MAD, annealed them. VASP, in r²SCAN+rVV10 without spin, then relaxed each glass's atoms and volume at 0 K. The melts were cooled under a load, which was chosen to bring six trial glasses near their measured densities. So fast a quench leaves more disorder than a real glass has, and the composition may really crystallise or unmix.", "cell": "Number 1 of 5. One cell's values scatter about the glass's.", "atoms_in_the_cell": {"As": 8, "S": 74, "Te": 20}, "structure": {"method": "A learned potential's quench, last relaxed in r²SCAN+rVV10 by our DFT code.", "cubic_cell_side_angstrom": 14.255, "positions_angstrom": {"As": [[11.49, 3.05, 13.65], [1.4, 0.92, 0.81], [10.87, 10.3, 8.27], [10.46, 5.85, 8.83], [2.81, 5.07, 3.12], [3.6, 2.21, 13.12], [7.24, 8.8, 3.34], [7.02, 0.74, 0.43]], "S": [[8.48, 3.91, 7.08], [0.01, 1.4, 7.68], [3.45, 7.11, 11.02], [7.44, 9.61, 7.55], [1.94, 11.76, 4.59], [3.84, 0.44, 11.68], [11.87, 2.91, 4.72], [6.54, 2.95, 14.24], [7.44, 1.59, 2.54], [4.95, 7.95, 13.81], [13.83, 9.25, 14.14], [3.18, 14.1, 7.39], [5.27, 2.42, 5.62], [1.34, 1.88, 13.01], [7.43, 11.05, 3.09], [11.11, 14.22, 10.59], [1.57, 6.49, 11.59], [9.7, 12.84, 10.83], [1.81, 4.29, 1.25], [11.11, 10.57, 1.94], [11.84, 3.38, 11.43], [0.0, 0.27, 4.29], [8.4, 8.59, 1.34], [1.53, 7.06, 5.7], [3.96, 1.93, 4.23], [0.2, 6.52, 4.22], [0.54, 9.4, 1.71], [12.95, 4.73, 14.13], [4.92, 4.21, 2.7], [3.41, 1.52, 8.47], [12.67, 1.12, 13.91], [3.66, 1.2, 0.91], [10.54, 13.13, 3.95], [8.79, 5.39, 2.0], [4.01, 12.22, 1.95], [7.27, 14.2, 3.71], [3.2, 10.72, 8.58], [8.4, 4.38, 11.82], [5.9, 4.9, 4.37], [11.54, 11.46, 3.64], [10.24, 1.85, 5.27], [1.39, 12.27, 13.0], [10.23, 12.28, 7.4], [12.33, 10.85, 9.96], [6.34, 11.45, 4.81], [9.02, 0.61, 13.61], [6.66, 3.43, 12.24], [10.31, 9.48, 12.59], [8.6, 3.11, 5.22], [12.55, 3.94, 6.43], [1.82, 10.12, 10.0], [9.07, 8.59, 4.68], [5.02, 13.35, 6.94], [5.92, 0.21, 11.43], [14.24, 9.9, 7.26], [9.87, 13.3, 0.37], [3.1, 7.17, 2.22], [10.54, 6.88, 6.77], [0.81, 2.72, 2.12], [4.87, 6.45, 12.33], [2.64, 9.99, 4.1], [6.04, 9.06, 8.92], [8.04, 6.71, 0.6], [4.19, 9.04, 7.93], [8.43, 6.66, 9.27], [12.58, 2.59, 7.93], [12.53, 4.72, 1.9], [1.33, 4.61, 8.4], [4.69, 6.02, 5.46], [6.14, 12.48, 11.19], [5.0, 7.07, 1.37], [12.38, 10.11, 6.5], [11.02, 7.61, 12.35], [4.06, 10.3, 2.4]], "Te": [[7.97, 9.28, 11.78], [10.97, 6.47, 2.43], [2.63, 10.39, 12.27], [6.98, 2.59, 8.53], [6.78, 11.19, 13.27], [13.44, 13.61, 6.65], [8.19, 7.35, 6.72], [13.33, 11.47, 13.5], [13.19, 13.01, 9.59], [4.92, 13.41, 4.21], [13.31, 8.54, 3.43], [9.68, 2.68, 10.57], [12.17, 7.46, 10.18], [11.58, 0.22, 1.72], [5.22, 4.58, 9.03], [0.05, 12.56, 3.02], [1.29, 4.23, 10.74], [3.4, 3.7, 7.05], [0.4, 7.54, 7.77], [8.32, 12.75, 8.79]]}}, "density": {"method": "The volume that VASP's r²SCAN+rVV10 gave after the learned potential's quench.", "known_error": "It was about 4% under the measured density in 32 chalcogenide glasses and films.", "g_per_cm3": 3.17}, "thermal_conductivity": {"method": "Calculated by the harmonic theory of Allen and Feldman, in r²SCAN+rVV10 without spin, by our plane-wave PAW DFT code. That relaxed the cell's atoms again at its volume, to 0.003 eV/Å, and found its force constants by perturbation theory, at 300 eV and Γ. They were interpolated to 4×4×4 wavevectors, with the long-ranged forces of the Born charges. A mode's diffusivity sums its couplings to the others by the heat flux, and we gave that sum's delta function a Gaussian's standard deviation of 0.49 meV, which is four spacings of the lower half of the modes. The modes have Bose–Einstein statistics, and the structure is frozen at every temperature. Anharmonicity, the long free paths of sound waves, any electrons' heat and a film's interfaces are left out.", "known_error": "It usually reads low, and it failed its check on changes. For about 35 chalcogenide glasses and films at room temperature, it gave a median of about 0.75 of the measured value, and 0.6 to 1.15 for eight in ten. Most bulk selenides read about 0.7, as did Ge₂Sb₂Te₅, the best-measured film, while one laboratory's films and two Te-rich glasses mostly read high. It followed the changes among bulk Ge–Ga–Se glasses, but among like tellurides it did worse than assuming none. Other temperatures are unchecked, and many such glasses soften or crystallise below 600 K.", "at_300_k_w_per_m_k": 0.148, "along_x_y_and_z_at_300_k_w_per_m_k": [0.15, 0.151, 0.142], "by_temperature_w_per_m_k": {"100 K": 0.135, "150 K": 0.142, "200 K": 0.145, "250 K": 0.147, "300 K": 0.148, "400 K": 0.148, "500 K": 0.149, "600 K": 0.149}}, "dielectric_response": {"method": "Perturbation theory in r²SCAN+rVV10 by our DFT code, on one shifted k-point, with the ions' part from the harmonic modes at Γ. One soft mode can dominate that part in a cell.", "known_error": "These weren't checked against measurements, and defect levels in a quenched cell's gap can inflate them. In 99 chalcogenide cells the electronic constant was a median 6% above that of a method in VASP, and the static one 9%.", "electronic_dielectric_constant": 7.34, "static_dielectric_constant": 10.5, "mean_born_charges_e": {"As": 1.89, "S": -0.49, "Te": 1.06}}, "notes_on_the_results": {"remarks": ["One melt gave no relaxation. The relaxation stalled."]}, "run_times": ["r²SCAN+rVV10 relaxation, perturbation theory with a field and Allen–Feldman sums in our DFT code (102 atoms): 790 s on 16 vCPUs (AMD EPYC)."]}